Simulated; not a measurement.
{"formula": "Y3RhPt2GaSn2", "space_group": "Amm2", "property": "Mössbauer parameters", "of": {"nucleus": "119Sn"}, "method": {"name": "r²SCAN", "program": "dft", "known_error": "In our tests its isomer shifts missed 27 measured ones by 0.12 mm/s on average, and its splittings were typically a quarter off, and too large for tin(II)."}, "notes": ["The parameters are for atoms at rest. Velocities are for the γ ray of 23.87 keV. The splitting has the sign of eQVzz, for the excited level's tabulated quadrupole moment Q of −132 mb (Stone, IAEA, INDC(NDS)-0833, 2021).", "The isomer shift is against CaSnO₃ or SnO₂, from the density at the nucleus by a straight line that is fitted to the measured shifts of 27 sites. How well it ranks similar crystals hasn't been tested.", "Spin–orbit coupling is left out, which can move the gradients at and beside Pt and Sn. In our tests it moved some heavy elements' by next to nothing, and Bi's in Bi₂Se₃ by over half."], "values": {"sites": {"Sn": {"isomer_shift_mm_per_s": 1.7, "quadrupole_splitting_mm_per_s": 0.39, "Vzz_1e21_V_per_m2": -4.67, "asymmetry": 0.07, "Vzz_axis": "at 80° to its shortest bond (to Rh)"}}}, "structure": {"cell": {"a": 3.785, "b": 13.104, "c": 7.509}, "sites": [["Y", "2a", 0, 0, 0], ["Y", "4d", 0, 0.1981, 0.3738], ["Rh", "2a", 0, 0, 0.5691], ["Pt", "4e", 0.5, 0.1653, 0.0825], ["Ga", "2b", 0.5, 0, 0.3221], ["Sn", "4e", 0.5, 0.1273, 0.7078]], "relaxed_in": "r²SCAN", "starting_structure": "a calculated one from the Open Quantum Materials Database"}, "ground_state": {"method": "r²SCAN", "program": "dft", "energy_above_hull_meV_per_atom": 10, "magnetic_order": "none"}, "notes_on_the_results": {"notes": ["By Löwdin's projections, Sn's valence shell holds 1.34 s and 2.92 p electrons, of which the p orbital along the axis of Vzz holds 1.04 electrons, and the two across it 0.94 each on average. These counts move charge from anions to cations, so they compare only between sites with like neighbours, and to about 0.03 electron. In our tests an imbalance of under 0.2 electron followed the gradient poorly. In a few test crystals an s electron was worth about +3.6 mm/s of shift, and a p electron −0.4."]}, "run_times": {"this_property": ["r²SCAN single point with electric field gradients, 2 runs (9 atoms): 22 s (1,120 k-points) and 37 s (2,112 k-points) on 16 vCPUs (AMD EPYC).", "r²SCAN single point (9 atoms, 480 k-points): 51 s on 4 vCPUs (AMD EPYC).", "Together these used 19 vCPU-minutes."]}}